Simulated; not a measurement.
{"formula": "SrY3Ru", "space_group": "P6_3/mmc", "property": "magnetic moments under pressure", "method": {"name": "r²SCAN, from cells of slightly less and more volume with the shape and atoms relaxed, at 0 K", "program": "dft", "known_error": "In our tests of r²SCAN on three strongly magnetic metals, the net moment's fall with pressure was within 12% of the measured one in two of them, but three times too small in YFe₂, and in 29 crystals whose d ln m/d ln V was 1 or more, another meta-GGA found no magnetic order in half, and typically differed by a factor of two in the rest."}, "caution": "The crystal's structure or ground state is in some doubt; see the notes after the results.", "values": {"log_moment_slope_with_log_volume": 0.0, "hydrostatic_bulk_modulus_GPa": 32.4}, "structure": {"cell": {"a": 7.774, "c": 6.267}, "sites": [["Sr", "2c", "1/3", "2/3", 0.25], ["Y", "6h", 0.8339, 0.6678, 0.25], ["Ru", "2a", 0, 0, 0]], "relaxed_in": "r²SCAN", "starting_structure": "a calculated one from the Open Quantum Materials Database"}, "ground_state": {"method": "r²SCAN", "program": "dft", "energy_above_hull_meV_per_atom": 42, "magnetic_order": "ferromagnetic", "kind_of_order_is_decided_in_this_method": false}, "notes_on_the_results": {"notes": ["With 2% less and more volume (steps of 0.02 in ln V), and the shape and atoms relaxed, in the same magnetic order, the pressure changes by +0.68 and −0.62 GPa, which is a bulk modulus of 32.4 GPa. Each 1% of volume changes a by 0.36% and c by 0.28%.", "The integral of the spin density's size, which is 0.23 μB per atom, changes by −0.12% when squeezed and by −0.14% when stretched, so d ln m/d ln V is 0.00. The net moment changes by +0.005 and −0.008 μB per formula unit.", "The remaining notes are on the crystal's structure and ground state.", "The magnetic order is undecided, since a rougher run with opposed spins, which are slight within the atomic spheres, ended near or below parallel spins and wasn't followed up. DFT often gives a metal weak moments that the real one lacks, so this one's may not be real."]}, "run_times": {"this_property": ["r²SCAN relaxation in a fixed cell, 5 runs (10 atoms, 392 k-points, spin-polarised): from 27 s (1 step) to 55 s (3 steps) on 16 vCPUs (Intel Xeon), summing to 3.2 min."]}}